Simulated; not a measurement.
{"conductor": "Cu (fcc)", "boundary": "Σ7 (111) twist boundary", "disorientation_deg": 38.2, "guest": "C", "series": ["The resistance that guests add to the Σ7 (111) twist boundary of Cu (fcc)", "The resistance that C adds to conductors' grain boundaries"], "method": "Landauer transmission at zero bias between two semi-infinite perfect crystals, from plane-wave PAW DFT in our DFT code, in r²SCAN, PBEsol and LAK (the meta-GGA of Lebeda, Aschebrock and Kümmel), all on one structure. The junction's potential comes from a slab of 162 atoms, with about 15 Å or more of each crystal, k-points that span 38 Å or more, a Gaussian smearing of 0.1 eV and no search for lower electronic states. Each crystal's potential comes from a bulk run of its own. The plane waves fade out smoothly around 450 eV in r²SCAN, 390 eV in PBEsol and 570 eV in LAK. The conductance per area, G, is averaged over the electrons' energies at 300 K, with the atoms at rest, and is summed over 339 inequivalent k-points in r²SCAN, which the program refined. With G₁ and G₂ the perfect crystals' ballistic conductances, the specific resistance is 1/G − (1/G₁ + 1/G₂)/2, a formula that takes the arriving electrons' directions to be randomised. 1 fΩ m² is 10⁻¹⁵ Ω m². Those sizes and methods are of the cell with 2.58 guests per nm². The clean boundary has the same cutoffs, in its own repeat.", "structure_found_by": "The clean boundary is flat, ordered and at 0 K. 3,445 trials on interatomic potentials, ranked by the learned potential PET-MAD, proposed its forms. r²SCAN relaxed the best in a periodic bicrystal, whose boundaries are about 14 Å apart, and this is the lowest that ended soundly, or the simplest that ties with it. It was then set between two perfect crystals at r²SCAN's lattice, which were held at the offset of that bicrystal's grains, and r²SCAN relaxed the 19 Å between them again, in a slab with about 7 Å or more of each. At 0.86 guests per nm², a learned potential proposed the guest's sites, r²SCAN relaxed 7 of them, and the lowest sound one was taken. Each denser cell starts from that site in a smaller repeat, with no new search, so it needn't be the lowest form at its coverage, and whether it would form wasn't calculated. Every cell was relaxed as a bicrystal with guests at one of its two boundaries, whose grains could part and slide, and then between perfect crystals as the clean one was. The guests are an ordered array, and not a random one. The dilute guest had no moment over 0.1 μB, so no cell has spin.", "tests": "On 15 ordered grain boundaries in 11 conductors, 25 Å of each crystal in the slab changed the resistance by at most 0.5%. Relaxing a region about 10 Å thicker around each of those boundaries changed its resistance by at most 2%. As a second code, SIESTA with TBtrans repeated 200 of our smaller ordered boundaries in PBEsol, on the same structures and by the same formula. Of those, 95 had a guest, and 183 were drawn at random. It gave no result on 2 more. Our DFT code's whole resistance differed from SIESTA's by a median 1.3%, and by at most 20%. In seven null tests, in which the guest was the host's own atom in a shaken supercell, the resistance came within 1.5% of the clean boundary's, and our margin for a real change is twice that. Without the refined run, what the guests add in the main method moved by a median 0.2% of the clean boundary's resistance, and by at most 3%, in 51 cells of 19 cases. A null test at copper's coherent twin was then 3.6% off, so without that run the margin is 7% at a boundary that reflects under a tenth.", "lab_check": "We found no usable measurement of what a known amount of an impurity adds to a boundary's resistance. On elemental metals' clean boundaries this method missed its lab check, as in earlier studies, since real polycrystals resisted up to several times as much.", "the_dilute_site": {"about": "In r²SCAN, PBEsol and RPBE, on r²SCAN's structures, scaled to each method's lattice, at a fixed length and at 0 K. A negative energy favours the boundary over the guest's lowest site in the bulk. In 20 tests, twice the area moved such an energy by about 0.04 eV on average (3 to 6% of the mean size), and by 0.2 eV at most. The lab check above isn't of these energies.", "sort": "an added atom", "distance_from_the_boundary's_plane_A": 0.0, "segregation_energy_eV": {"r²SCAN": -0.58, "PBEsol": -0.58, "RPBE": -0.46}}, "by_coverage": [{"guests_per_nm2": 0.86, "guests'_spacing_along_their_rows_and_between_those_A": [11.6, 10.0], "doubts": ["Some of these results are doubtful; see the notes after them."], "results": {"r²SCAN": {"specific_resistance_fOhm_m2": 0.172, "conductance_per_fOhm_m2": 0.9368, "perfect_crystal's_ballistic_conductance_per_fOhm_m2": 1.12, "percent_of_channels_reflected": 16.1, "percent_that_must_reflect_for_want_of_a_channel_at_the_same_wavevector_of_this_cell": 1.0, "program's_estimate_of_the_k_sum's_error_in_the_conductance_percent": 0.7}, "PBEsol": {"specific_resistance_fOhm_m2": 0.171, "conductance_per_fOhm_m2": 0.9364, "perfect_crystal's_ballistic_conductance_per_fOhm_m2": 1.12, "percent_of_channels_reflected": 16.0, "percent_that_must_reflect_for_want_of_a_channel_at_the_same_wavevector_of_this_cell": 1.0, "program's_estimate_of_the_k_sum's_error_in_the_conductance_percent": 0.7}, "LAK": {"specific_resistance_fOhm_m2": 0.176, "conductance_per_fOhm_m2": 0.933, "perfect_crystal's_ballistic_conductance_per_fOhm_m2": 1.12, "percent_of_channels_reflected": 16.4, "percent_that_must_reflect_for_want_of_a_channel_at_the_same_wavevector_of_this_cell": 1.0, "program's_estimate_of_the_k_sum's_error_in_the_conductance_percent": 0.6}}, "clean_boundary's_specific_resistance_fOhm_m2": {"r²SCAN": 0.104, "PBEsol": 0.106, "LAK": 0.105}, "added_resistance_fOhm_m2": {"r²SCAN": 0.068, "PBEsol": 0.065, "LAK": 0.071}, "added_as_percent_of_the_clean": {"r²SCAN": 65, "PBEsol": 62, "LAK": 68}, "agreement": "All 3 methods with a value have it raise the resistance, by 62% to 68%.", "in_r²SCAN": {"guest's_neighbours_within_1.25_times_its_shortest_bonds_A": {"Cu": [1.94, 1.94, 1.94, 1.94, 1.94, 1.94]}, "widening_over_the_clean_boundary_A": 0.04, "grains'_slide_from_the_start_A": 0.09, "largest_change_in_a_distance_under_3.5_A_from_the_start_A": 1.59, "guest's_Bader_charge_e": -0.97}, "notes_on_the_results": {"doubts": ["From its start at the searched site the grains slid by 0.1 Å, and neighbours' distances changed by up to 1.6 Å. So the boundary has changed its form, and the added resistance includes that.", "In r²SCAN and PBEsol and LAK this cell or the clean one lacks the second, refined self-consistent run, so their difference is less sure."]}}, {"guests_per_nm2": 2.58, "guests'_spacing_along_their_rows_and_between_those_A": [6.7, 5.8], "doubts": ["Some of these results are doubtful; see the notes after them."], "results": {"r²SCAN": {"specific_resistance_fOhm_m2": 0.392, "conductance_per_fOhm_m2": 0.7756, "perfect_crystal's_ballistic_conductance_per_fOhm_m2": 1.11, "percent_of_channels_reflected": 30.4, "percent_that_must_reflect_for_want_of_a_channel_at_the_same_wavevector_of_this_cell": 4.0, "program's_estimate_of_the_k_sum's_error_in_the_conductance_percent": 0.7}, "PBEsol": {"specific_resistance_fOhm_m2": 0.387, "conductance_per_fOhm_m2": 0.7777, "perfect_crystal's_ballistic_conductance_per_fOhm_m2": 1.11, "percent_of_channels_reflected": 30.1, "percent_that_must_reflect_for_want_of_a_channel_at_the_same_wavevector_of_this_cell": 4.0, "program's_estimate_of_the_k_sum's_error_in_the_conductance_percent": 0.7}, "LAK": {"specific_resistance_fOhm_m2": 0.408, "conductance_per_fOhm_m2": 0.766, "perfect_crystal's_ballistic_conductance_per_fOhm_m2": 1.11, "percent_of_channels_reflected": 31.3, "percent_that_must_reflect_for_want_of_a_channel_at_the_same_wavevector_of_this_cell": 4.0, "program's_estimate_of_the_k_sum's_error_in_the_conductance_percent": 0.7}}, "clean_boundary's_specific_resistance_fOhm_m2": {"r²SCAN": 0.104, "PBEsol": 0.106, "LAK": 0.105}, "added_resistance_fOhm_m2": {"r²SCAN": 0.288, "PBEsol": 0.281, "LAK": 0.303}, "added_as_percent_of_the_clean": {"r²SCAN": 277, "PBEsol": 266, "LAK": 290}, "agreement": "All 3 methods with a value have it raise the resistance, by 266% to 290%.", "in_r²SCAN": {"guest's_neighbours_within_1.25_times_its_shortest_bonds_A": {"Cu": [1.94, 1.94, 1.94, 1.94, 1.94, 1.94]}, "widening_over_the_clean_boundary_A": 0.1, "grains'_slide_from_the_start_A": 0.09, "largest_change_in_a_distance_under_3.5_A_from_the_start_A": 1.55, "guest's_Bader_charge_e": -0.97}, "notes_on_the_results": {"doubts": ["From its start at the searched site the grains slid by 0.1 Å, and neighbours' distances changed by up to 1.6 Å. So the boundary has changed its form, and the added resistance includes that.", "In r²SCAN and PBEsol and LAK this cell or the clean one lacks the second, refined self-consistent run, so their difference is less sure."]}}], "the_boundary": {"about": "In r²SCAN, for the clean boundary in the periodic bicrystal. A bond joins atoms within 3.05 Å. An atom is disturbed if its neighbours lie, as a root mean square, over a tenth of the shortest bond from their places in either grain.", "lattice_constants_A": [3.576, 3.576, 3.576], "energy_J_m2": 0.41, "excess_volume_A3_per_A2": 0.11, "repeat's_area_A2": 38.8, "the_boundary's_plane_is": "no mirror or glide plane", "disturbed_atoms_per_nm2": 36.1, "net_bonds_missing_per_nm2": 5.2, "shortest_distances_A": {"bicrystal": {"Cu–Cu": 2.35}, "bulk": {"Cu–Cu": 2.53}}}, "structure_at_2.58_guests_per_nm2": {"guest's_place_among_the_atoms_between_counted_from_0": 35, "repeat_in_the_plane_A": [[6.6894, 0.0, 0.0], [3.3447, 5.7932, 0.0]], "lower_crystal": {"fills_the_heights_below_A": 3.157, "vectors_A": [[0.4778, -2.4828, 0.0], [2.3891, -0.8276, 0.0], [0.9556, -1.1035, 2.0644]], "atoms_A": [["Cu", 5.112, 5.405, 6.253]]}, "atoms_between_A": [["Cu", 0.813, 0.715, 4.187], ["Cu", 6.546, 5.681, 4.188], ["Cu", 8.934, 4.854, 4.187], ["Cu", 4.634, 4.024, 4.187], ["Cu", 7.023, 3.198, 4.191], ["Cu", 2.723, 2.369, 4.188], ["Cu", 5.111, 1.543, 4.188], ["Cu", 5.114, 5.402, 6.248], ["Cu", 6.069, 0.442, 6.248], ["Cu", 3.197, 3.749, 6.248], ["Cu", 3.678, 1.267, 6.251], ["Cu", 1.291, 2.093, 6.256], ["Cu", 5.588, 2.921, 6.256], ["Cu", 7.501, 4.579, 6.256], ["Cu", 3.678, 5.129, 8.3], ["Cu", 2.248, 0.984, 8.317], ["Cu", 4.148, 2.646, 8.317], ["Cu", 4.638, 0.17, 8.317], ["Cu", 6.072, 4.301, 8.322], ["Cu", 6.543, 1.823, 8.322], ["Cu", 8.453, 3.47, 8.322], ["Cu", 0.808, 0.719, 10.361], ["Cu", 8.932, 4.849, 10.361], ["Cu", 4.638, 4.026, 10.361], ["Cu", 6.573, 5.681, 10.394], ["Cu", 2.708, 2.346, 10.394], ["Cu", 5.097, 1.567, 10.394], ["Cu", 7.023, 3.198, 10.405], ["Cu", 5.168, 5.444, 12.396], ["Cu", 6.004, 0.469, 12.395], ["Cu", 3.205, 3.681, 12.396], ["Cu", 5.616, 2.93, 12.498], ["Cu", 1.268, 2.114, 12.498], ["Cu", 7.494, 4.55, 12.498], ["Cu", 3.678, 1.267, 12.529], ["C", 3.677, 5.129, 13.593], ["Cu", 7.021, 3.198, 14.662], ["Cu", 4.611, 2.351, 14.692], ["Cu", 7.492, 5.708, 14.692], ["Cu", 2.27, 1.535, 14.692], ["Cu", 2.658, 3.996, 14.79], ["Cu", 5.166, 4.814, 14.791], ["Cu", 6.548, 0.784, 14.79], ["Cu", 3.676, 1.267, 16.785], ["Cu", 1.751, 2.899, 16.794], ["Cu", 6.051, 2.118, 16.794], ["Cu", 6.57, 4.578, 16.795], ["Cu", 8.929, 5.409, 16.826], ["Cu", 4.151, 3.746, 16.826], ["Cu", 1.292, 0.439, 16.826], ["Cu", 5.106, 0.995, 18.868], ["Cu", 2.724, 0.164, 18.868], ["Cu", 3.196, 2.643, 18.868], ["Cu", 7.98, 4.295, 18.872], ["Cu", 7.49, 1.819, 18.872], ["Cu", 5.59, 3.481, 18.872], ["Cu", 3.675, 5.129, 18.887], ["Cu", 5.11, 4.856, 20.939], ["Cu", 7.498, 5.68, 20.933], ["Cu", 6.539, 0.716, 20.939], ["Cu", 2.24, 1.544, 20.933], ["Cu", 4.632, 2.371, 20.933], ["Cu", 7.02, 3.198, 20.937], ["Cu", 2.72, 4.023, 20.939]], "upper_crystal": {"fills_the_heights_above_A": 21.968, "vectors_A": [[1.9113, -1.6552, 0.0], [2.3891, 0.8276, 0.0], [1.4334, -0.2759, 2.0644]], "atoms_A": [["Cu", 3.675, 5.129, 18.871]]}}, "run_times": ["r²SCAN relaxation between two leads, in our DFT code (105 atoms): 12 s on one H200.", "r²SCAN relaxation of a bicrystal and its third vector, in our DFT code, 2 runs (92 to 274 atoms): 31 to 55 s each on one H100.", "r²SCAN relaxation of a bicrystal and its third vector, in our DFT code, 2 runs (91 to 273 atoms): 132 to 540 s each on 32 vCPUs (Intel Xeon).", "r²SCAN relaxation between two leads, in our DFT code, 2 runs (106 to 316 atoms): 14 to 33 s each on one H100.", "r²SCAN transmission in our DFT code, 2 runs (161 to 484 atoms): 295 to 774 s each on one H100.", "PBEsol transmission in our DFT code, 2 runs (161 to 484 atoms): 271 to 773 s each on one H100.", "LAK transmission in our DFT code, 2 runs (161 to 484 atoms): 260 to 2,576 s each on one H100.", "r²SCAN transmission in our DFT code (162 atoms): 1,611 s on 32 vCPUs (AMD EPYC).", "PBEsol transmission in our DFT code (162 atoms): 1,365 s on 32 vCPUs (AMD EPYC 9755).", "LAK transmission in our DFT code (162 atoms): 1,849 s on 32 vCPUs (AMD EPYC)."]}